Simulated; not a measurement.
{"formula": "Ra2AgF6", "space_group": "Cmce", "property": "refractive index and optical absorption", "method": {"name": "r²SCAN by independent particles, moved to HSE06's gap, without excitons, local fields, phonons or spin–orbit coupling", "program": "dft", "known_error": "We have no test on magnets, and in our tests on 54 other crystals with direct gaps over 1.2 eV, it missed the refractive index measured below the gap by 3% on average."}, "notes": ["The onsets share the error of HSE06's gap. We have no test on such magnets, and in our tests on 44 magnetic insulators of 3d metals HSE06 missed the measured gap by 0.7 eV on average.", "Coordinates of k are in the reciprocal axes of the conventional cell.", "The remaining notes are on the crystal's structure and ground state.", "Nearly all the compounds of Ra from which the hull is built are copies of like elements' compounds, so a missing competing phase is likelier than usual.", "r²SCAN can choose the wrong magnetic order, or give one to a crystal that really has none."], "caution": "Some of these results are doubtful; see the notes after them.", "values": {"refractive_index_at_long_wavelengths": 1.71, "electronic_permittivity": 2.91, "refractive_index_at_589_nm": 1.79, "refractive_index_at_589_nm_by_polarisation": {"along a": 1.71, "along b": 1.8, "along c": 1.86}, "birefringence_at_long_wavelengths": 0.068, "birefringence_at_589_nm": 0.155, "abbe_number": 6.1, "onset_of_direct_absorption_at_1_per_μm_eV": 2.91, "onset_above_band_gap_eV": 0.19, "onset_of_direct_absorption_at_10_per_μm_eV": 2.91, "direct_absorption_at_589_nm_per_μm": 0, "efficiency_of_an_ideal_solar_cell_0.5_μm_thick_by_direct_absorption_percent": 5.1}, "structure": {"cell": {"a": 16.292, "b": 6.218, "c": 6.163}, "sites": [["Ag", "4a", 0, 0, 0], ["Ra", "8d", 0.3466, 0, 0], ["F", "8d", 0.1275, 0, 0], ["F", "8e", 0.25, 0.252, 0.25], ["F", "8f", 0, 0.1519, 0.3079]], "relaxed_in": "r²SCAN", "starting_structure": "a guess, made by putting other elements into another crystal's structure, with its cell estimated from like compounds, by learned potentials and a fit to DFT's volumes"}, "ground_state": {"method": "r²SCAN", "program": "dft", "energy_above_hull_meV_per_atom": 0, "magnetic_order": "ferromagnetic", "kind_of_order_is_decided_in_this_method": false}, "notes_on_the_results": {"notes": ["Every transition is moved up by 1.55 eV, which makes the least direct gap 2.91 eV, as in HSE06. The band gap in HSE06 is 2.71 eV, and without a phonon or the flip of a spin nothing is absorbed between the two.", "The transition across r²SCAN's least direct gap, at a point near k = (1, 0.27, 0.06), is weak: its Kane energy 2|p|²/m is 0.30 eV, as a mean over polarisations (0.00 along a, 0.78 along b and 0.11 along c). No transition at that point up to 3.0 eV higher has a mean Kane energy of 1 eV. But absorption is strong just above that gap, so the transition across the least direct gap doesn't describe the edge.", "Some polarisation reaches 1 per μm at 2.91 eV, and each has done so by 4.03 eV. But they don't all reach it at once until 4.48 eV. By axis, it is first reached at 4.02 eV along a, 2.91 eV along b and 2.91 eV along c.", "Up to 10 eV, the mean ε₂, smoothed by 0.1 eV, has 5 peaks, of which the lowest in energy and the most prominent are 2.5 at 3.0 eV, 1.1 at 4.9 eV, 0.94 at 5.5 eV and 1.1 at 6.1 eV.", "Sunlight (AM1.5G) offers 3.9 mA/cm² above the band gap of 2.71 eV, of which a film 500 nm thick on a mirror, with no reflection at its front, absorbs 2.3 by direct transitions. With only the radiative loss of a perfect absorber with that gap, a film's efficiency would be 5.1%. That is as uncertain as the absorption near the edge.", "The shift exceeds the gap that it corrects, so the strength of the absorption near the edge is uncertain. Where that absorption is strong, the index is uncertain too, even at long wavelengths. In a magnet one shift for all transitions is crude, and those within an ion's own shell, which colour many such crystals, are missing.", "The remaining notes are on the crystal's structure and ground state.", "The magnetic order is undecided, since the lowest states are too close to rank with confidence.", "Without a U, the gap in r²SCAN of a compound with moments on an open d shell can be several times too narrow."]}, "run_times": {"this_property": ["HSE06 single point with band energies (18 atoms, 24 k-points, bands at 5 k-points, spin-polarised): 66 s on 32 vCPUs (Intel Xeon).", "r²SCAN single point with independent-particle optics, 2 runs (18 atoms, 120 k-points, spin-polarised): 56 s (1 k-point for the optics, 45 empty bands) and 11 min (83 empty bands, k·p interpolation between the k-points) on 16 vCPUs (Intel Xeon).", "Together these used 3.8 vCPU-hours."]}}